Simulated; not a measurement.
{"title": "an adsorbed IrF₅ taking F from the terrace, and leaving as IrF₆, on Ir(111) with 9 F on the cell's terrace", "sort": "a metal adatom's uptake of a ligand, and its desorption", "process": "chemical etching, by neutral molecules or atoms in a vacuum, with no ions, light or solvent", "equation": "*IrF₅ + *F → IrF₆(g)", "notation": "A star marks an atom or group that is bound to the metal, and (g) one molecule in the gas. The adatom is written with every ligand that touches it, whether or not that also touches the terrace.", "surface": "Ir(111), with one Ir adatom as *IrF₅, and 9 further F on the terrace in each cell (8.8 per nm²). A learned potential relaxed 240 arrangements, and DFT 3 of the lowest that have just those ligands on the adatom, a further F near it and a whole terrace. The lowest that kept those ligands and the terrace in DFT is used, and another form may be lower.", "series": [{"series": "A metal's adatom takes a ligand from the terrace and desorbs (the element that it takes: F; the atoms of that element that it already has: 5; its other ligands, which are O atoms: 0; the atoms of that element on the cell's terrace: 9)", "what_changes": "the metal and its face", "here": "Ir on Ir(111)"}, {"series": "A metal's adatom takes a ligand from the terrace and desorbs (the metal and its face: Ir on Ir(111); the element that it takes: F; its other ligands, which are O atoms: 0; the atoms of that element on the cell's terrace: 9)", "what_changes": "the atoms of that element that it already has", "here": 5}, {"series": "A metal's adatom takes a ligand from the terrace and desorbs (the metal and its face: Ir on Ir(111); the element that it takes: F; the atoms of that element that it already has: 5; its other ligands, which are O atoms: 0)", "what_changes": "the atoms of that element on the cell's terrace", "here": 9}], "method": {"slab": "The slab was cut from the bulk crystal, with 4 atomic layers. The lowest 2 are held at the bulk's places. For this record DFT relaxed all but the 32 held atoms of the slab's 79 (Ir₆₅F₁₄), in a periodic cell of 10.84 by 10.84 Å at 120° (1.02 nm²) that is 22.5 Å high.", "dft": "Plane-wave PAW DFT, with a cutoff of 570 eV (around which the plane waves fade out), a 3×3 mesh of k-points shifted from Γ by 0.5 and 0.5 of a step, Gaussian smearing of 0.2 eV and a dipole correction. Each gas is one molecule in a box, at the same cutoff. Structures were converged on r²SCAN+rVV10's own forces, to 0.03 eV/Å unless a doubt says otherwise, by our optimiser, in which a learned potential only chooses the next point. Each energy is then a single point with a search for lower electronic states, magnetic ones included. The values in rev-vdW-DF2 and RPBE are such single points on r²SCAN+rVV10's structures, and not those methods' own minima or saddles. RPBE has no dispersion term, so can put a state that dispersion binds, as it does a large adsorbed molecule, far too high.", "search": "Paths were searched with the potential PET-MAD (PET-MAD-S 1.6, learned from r²SCAN without spin), with D3(BJ) added. From 6 choices of reacting atoms it relaxed 320 poses with the bonds half made, tried to climb from 0 of them to saddles, and drove the bonds from 56 other starts, and found 11 paths, repeats included. The choices were of these sorts: with F pulled along the terrace; with F pulled off the terrace. 2 of the lowest paths were then tried in DFT. The record gives the lowest, preferring those without side reactions. Each saddle has a negative curvature in DFT, and was followed down on both sides. A lower path, or another reaction altogether, may exist. Beside those counts, a second search from 40 new starts, with another learned potential, offered DFT no further path. A further search with the first potential set a terrace's F down all around the group, and pulled it in from 5 places where it came to rest. That gave no path, or none that looked clearly better, for DFT to follow. Lastly, a learned potential tried 47 hops, turns and uptakes, in search of a lower route, with any minima that the terrace's symmetry or an exchange of like atoms relates taken as one. That gave none that DFT confirmed as clearly lower.", "zero_point_terms": "They are harmonic, from the vibrations of 8 atoms at and around the reacting bonds, with all the others held.", "warnings": "The optimiser's points go through the program's interface for dynamics, which can warn of a trajectory's energy whenever the search jumps to an unrelated structure. A real change of electronic state at a given structure shows against its single point, and is then listed as a doubt."}, "known_errors": ["This sort of step hasn't been checked against measurements. In a related check of 14 measured bonds of H, O, Cl and I atoms to metals, r²SCAN+rVV10 overbound by a mean 12% (28% in the four with a halogen), where RPBE erred by 5%.", "In 25 such steps whose site and path were searched again, from other seeds and harder, the barrier moved by a mean 0.09 eV (16%). It fell by 0.1 to 0.2 eV in four, and rose by 0.1 to 0.5 eV in six. ", "Energies are electronic ones, extrapolated to no smearing, with no zero-point, thermal or entropy terms and no spin–orbit coupling. They hold for this slab and coverage, and the slab's size wasn't varied for this case.", "The adatom stands for one that a step edge, an ion or earlier etching has supplied, and the cost of making it isn't included. Real metals often etch through a thicker reacted layer, or as dimers and trimers, which weren't calculated.", "In tests on other adsorbates, a slab of six planes bound them more strongly than this one, by a mean 0.11 eV in r²SCAN+rVV10 (5% for CO)."], "doubts": ["The leaving molecule has an open shell, for which semilocal DFT without spin–orbit coupling is less sure. That bears only on the energies to the gas.", "Some of these results are doubtful; see the notes after them."], "reacting_bonds": {"mechanism_searched": "The adatom binds one more F, which may also stay bound to the terrace. The path ends at the adsorbed IrF₆, if that has a minimum, and the desorption is then given only as an energy.", "bonds_to_form": ["Ir65–F71"]}, "outcome": "Two saddles were found on the path. The step's largest rise is from the surface before the step to the products apart. At the path's end the new ligand is on 1 terrace atom.", "values": [{"quantity": "barrier", "definition": "The energy of saddle 1 less that of the surface before the step. It's the path's largest rise from a minimum to a later saddle.", "eV": {"r²SCAN+rVV10": 1.69, "rev-vdW-DF2": 1.45, "RPBE": 1.09}, "agreement": "The slab's 2 methods with dispersion span 0.24 eV, or 14% of r²SCAN+rVV10's value.", "zero_point_term_to_add_eV": {"r²SCAN+rVV10": 0.0}}, {"quantity": "reverse barrier", "definition": "The energy of saddle 1 less that of the path's end. It's the largest such rise on the way back from the path's end, from a minimum that has the new bond, and before any clearly lower one that lacks it.", "eV": {"r²SCAN+rVV10": 0.95, "rev-vdW-DF2": 0.87, "RPBE": 1.25}, "agreement": "The slab's 2 methods with dispersion span 0.08 eV, or 8% of r²SCAN+rVV10's value.", "zero_point_term_to_add_eV": {"r²SCAN+rVV10": 0.02}}, {"quantity": "largest rise", "definition": "Each method's own largest rise from one state to a later one, between the reactants and the products, among the states that it calculated. In r²SCAN+rVV10 it's from the surface before the step to the products apart.", "eV": {"r²SCAN+rVV10": 2.95, "rev-vdW-DF2": 2.18, "RPBE": 1.09}, "agreement": "The slab's 2 methods with dispersion span 0.77 eV, or 26% of r²SCAN+rVV10's value.", "zero_point_term_to_add_eV": {"r²SCAN+rVV10": 0.0}}, {"quantity": "reaction energy", "definition": "The energy of the products apart less that of the surface before the step. It's negative where the step releases energy. The surface after is the lowest of 4 relaxed forms.", "eV": {"r²SCAN+rVV10": 2.95, "rev-vdW-DF2": 2.18, "RPBE": 0.07}, "agreement": "The slab's 2 methods with dispersion agree on the sign, and span 0.77 eV, or 26% of r²SCAN+rVV10's value. RPBE, without dispersion, has the same sign as r²SCAN+rVV10.", "zero_point_term_to_add_eV": {"r²SCAN+rVV10": 0.0}}, {"quantity": "reaction energy before anything leaves", "definition": "The energy of the path's end less that of the surface before the step. The path's end may not be the adsorbed product's lowest form.", "eV": {"r²SCAN+rVV10": 0.74, "rev-vdW-DF2": 0.58, "RPBE": -0.16}, "agreement": "The slab's 2 methods with dispersion agree on the sign, and span 0.16 eV, or 22% of r²SCAN+rVV10's value. RPBE, without dispersion, has the opposite sign to r²SCAN+rVV10.", "zero_point_term_to_add_eV": {"r²SCAN+rVV10": -0.03}}, {"quantity": "desorption energy of what leaves", "definition": "The energy of the products apart less that of the path's end. It includes the surface's relaxation afterwards, and no barrier to it was searched for. The path's end may not be the adsorbed product's lowest form.", "eV": {"r²SCAN+rVV10": 2.21, "rev-vdW-DF2": 1.6, "RPBE": 0.23}, "agreement": "The slab's 2 methods with dispersion agree on the sign, and span 0.61 eV, or 28% of r²SCAN+rVV10's value. RPBE, without dispersion, has the same sign as r²SCAN+rVV10.", "zero_point_term_to_add_eV": {"r²SCAN+rVV10": 0.03}}, {"quantity": "reaction energy to the lowest adsorbed product found", "definition": "The energy of the lowest adsorbed product found, less that of the surface before the step. It came from a later check, which compared the minima that DFT had already met with any new ones that a learned potential proposed and DFT relaxed. No path to it is given. In it the adatom is clear of the terrace, and has F at 1.84 Å (clear of the terrace), F at 1.85 Å (clear of the terrace), F at 1.85 Å (clear of the terrace), F at 1.98 Å (on 1 terrace atom), F at 1.99 Å (on 1 terrace atom) and F at 1.99 Å (on 1 terrace atom).", "eV": {"r²SCAN+rVV10": 0.43, "rev-vdW-DF2": 0.35, "RPBE": -0.21}, "agreement": "The slab's 2 methods with dispersion agree on the sign, and span 0.08 eV, or 19% of r²SCAN+rVV10's value. RPBE, without dispersion, has the opposite sign to r²SCAN+rVV10."}, {"quantity": "desorption energy from the lowest adsorbed product found", "definition": "The energy of the products apart less that of this adsorbed product. No barrier to it was searched for.", "eV": {"r²SCAN+rVV10": 2.52, "rev-vdW-DF2": 1.83, "RPBE": 0.28}, "agreement": "The slab's 2 methods with dispersion agree on the sign, and span 0.69 eV, or 27% of r²SCAN+rVV10's value. RPBE, without dispersion, has the same sign as r²SCAN+rVV10."}], "rate_constants": {"about": "log₁₀ of rates in s⁻¹ over one saddle at one site, by harmonic transition-state theory. Each takes its method's energies, and r²SCAN+rVV10's quantum vibrations of the atoms that the zero-point terms cover, with those under 50 cm⁻¹ raised to that. The spread is that of the methods with dispersion. It isn't the whole error, since tunnelling, other paths, anharmonic motion and the other atoms' entropy are left out. None is given where a barrier is too low for the theory, or from a molecule that the method binds by under 3kT. They haven't been checked against measurements, and aren't rates of growth or etching.", "tables": [{"of": "From the surface before the step over saddle 1. The products lie above this saddle, so the whole step can be far slower.", "rates": [{"celsius": 25, "log10_per_second": {"r²SCAN+rVV10": -15.5, "rev-vdW-DF2": -11.5, "RPBE": -5.5}, "spread_in_decades": 4.0}, {"celsius": 250, "log10_per_second": {"r²SCAN+rVV10": -3.2, "rev-vdW-DF2": -0.9, "RPBE": 2.5}, "spread_in_decades": 2.3}, {"celsius": 600, "log10_per_second": {"r²SCAN+rVV10": 3.3, "rev-vdW-DF2": 4.7, "RPBE": 6.8}, "spread_in_decades": 1.4}]}, {"of": "Backwards from the path's end over saddle 1.", "rates": [{"celsius": 25, "log10_per_second": {"r²SCAN+rVV10": -4.5, "rev-vdW-DF2": -3.2, "RPBE": -9.7}, "spread_in_decades": 1.3}, {"celsius": 250, "log10_per_second": {"r²SCAN+rVV10": 2.5, "rev-vdW-DF2": 3.2, "RPBE": -0.5}, "spread_in_decades": 0.7}, {"celsius": 600, "log10_per_second": {"r²SCAN+rVV10": 6.1, "rev-vdW-DF2": 6.6, "RPBE": 4.3}, "spread_in_decades": 0.5}]}]}, "notes": ["In the surface after the step the other adsorbed F atoms are in the lowest arrangement that was relaxed for this record, so the energies to the gas include their rearranging."], "states": {"about": "All of these are r²SCAN+rVV10's, unless a key names another method. An atom's number is its place in the cell, and a bonded neighbour is any atom within about 1.3 times the sum of the covalent radii, which at a saddle can be a mere contact. Energies count from the surface before the step, with any arriving gas far away. An imaginary wavenumber is from DFT's curvature along a direction that the optimiser's model gave, so its size is a lower limit. Atoms' moments are Hirshfeld's. Where a molecule has no bound empty level, its LUMO is a state of its box. A d band's centre is taken from 10 eV below the Fermi level to 5 eV above. The dipole is the whole cell's, and is positive where its positive end is on top.", "in_order": [{"state": "the surface before the step", "is": "a minimum", "energy_eV": 0.0, "lengths_Å": {"Ir65–F71": 3.66}, "bonded_neighbours_Å": {"Ir65": "F66 1.88, F68 1.96, F67 1.97, F69 2.00, F70 2.02, Ir52 2.56, Ir53 2.60", "F71": "Ir57 1.89"}, "bader_charges_e": {"Ir65": 1.72, "F71": -0.49}, "work_function_eV": 8.25, "d_band_centres_from_the_fermi_level_eV": {"Ir65": -1.97}, "dipole_e_Å": -1.45}, {"state": "the path's start", "is": "a minimum", "energy_eV": 0.0, "lengths_Å": {"Ir65–F71": 3.66}}, {"state": "saddle 1", "is": "a saddle", "energy_eV": 1.69, "lengths_Å": {"Ir65–F71": 2.4}, "imaginary_wavenumber_per_cm": 114, "bonded_neighbours_Å": {"Ir65": "F67 1.84, F66 1.85, F70 1.89, F69 2.05, F68 2.10, Ir53 2.71", "F71": "Ir57 1.95"}, "bader_charges_e": {"Ir65": 1.98, "F71": -0.54}, "moments_muB": {"cell": 0.61, "Ir65": 0.35, "F71": 0.01}, "work_function_eV": 8.26, "dipole_e_Å": -1.46, "other_bonds_since_the_reactants": "Ir49–F70, Ir52–Ir65 and Ir53–F67 parted"}, {"state": "intermediate 1", "is": "a minimum", "energy_eV": 1.39, "lengths_Å": {"Ir65–F71": 2.1}, "other_bonds_since_the_reactants": "Ir49–F70, Ir52–Ir65, Ir53–Ir65 and Ir53–F67 parted"}, {"state": "saddle 2", "is": "a saddle", "lengths_Å": {"Ir65–F71": 2.07}, "imaginary_wavenumber_per_cm": 114, "bonded_neighbours_Å": {"Ir65": "F67 1.85, F70 1.85, F66 1.86, F69 1.96, F68 2.06, F71 2.07", "F71": "Ir65 2.07, Ir57 2.27"}, "bader_charges_e": {"Ir65": 2.24, "F71": -0.63}, "moments_muB": {"cell": 1.46, "Ir65": 0.91, "F71": 0.02}, "work_function_eV": 8.18, "dipole_e_Å": -1.41, "other_bonds_since_the_reactants": "Ir49–F70, Ir52–Ir65, Ir53–Ir65, Ir53–F67 and Ir57–F71 parted"}, {"state": "the path's end", "is": "a minimum", "energy_eV": 0.74, "lengths_Å": {"Ir65–F71": 1.99}, "bonded_neighbours_Å": {"Ir65": "F70 1.84, F67 1.85, F66 1.85, F69 1.97, F68 1.98, F71 1.99", "F71": "Ir65 1.99, Ir53 2.11"}, "bader_charges_e": {"Ir65": 2.36, "F71": -0.59}, "moments_muB": {"cell": 1.74, "Ir65": 1.03, "F71": 0.04}, "work_function_eV": 8.1, "dipole_e_Å": -1.36, "other_bonds_since_the_reactants": "Ir53–F71 formed, and Ir49–F70, Ir52–Ir65, Ir53–Ir65, Ir53–F67 and Ir57–F71 parted"}, {"state": "the surface after the step", "is": "a minimum", "work_function_eV": 7.66, "dipole_e_Å": -1.12}, {"state": "the leaving gas", "is": "a molecule of IrF₆", "lengths_Å": {"Ir65–F71": 1.84}, "bonded_neighbours_Å": {"Ir65": "F68 1.84, F71 1.84, F66 1.84, F69 1.84, F70 1.84, F67 1.84", "F71": "Ir65 1.84"}, "bader_charges_e": {"Ir65": 2.8, "F71": -0.47}, "moments_muB": {"molecule": 3.0, "Ir65": 1.72, "F66": 0.21, "F67": 0.21, "F68": 0.21}, "homo_lumo_gap_eV": {"r²SCAN+rVV10": 1.76}}]}, "structures": {"about": "Positions in Å of the reacting groups and the atoms that hold them, with the vacuum along +z. The minima and saddles are r²SCAN+rVV10's. The slab is periodic in its plane, so two bonded atoms may be printed a cell apart.", "the path's start": "Ir49 0.01 6.25 12.61; Ir52 1.34 3.86 12.61; Ir53 2.73 6.31 12.64; Ir56 4.05 3.90 12.60; Ir57 5.42 6.28 12.59; Ir65 2.02 5.03 14.79; F66 2.00 5.02 16.67; F67 2.93 6.77 14.72; F68 1.19 3.25 14.78; F69 3.76 4.04 14.68; F70 0.28 6.05 14.67; F71 5.44 6.28 14.48", "saddle 1": "Ir49 0.02 6.27 12.55; Ir52 1.36 3.92 12.55; Ir53 2.68 6.23 12.68; Ir56 4.06 3.90 12.60; Ir57 5.38 6.27 12.56; Ir65 2.92 5.55 15.29; F66 2.15 4.56 16.66; F67 3.95 6.48 16.49; F68 1.47 4.24 14.52; F69 4.07 3.98 14.66; F70 1.56 6.79 15.71; F71 5.04 6.32 14.48", "saddle 2": "Ir49 0.02 6.26 12.54; Ir52 1.37 3.93 12.60; Ir53 2.70 6.27 12.53; Ir56 4.06 3.88 12.57; Ir57 5.36 6.27 12.58; Ir65 3.14 5.04 15.68; F66 2.41 3.76 16.81; F67 4.63 5.36 16.75; F68 1.50 4.40 14.63; F69 4.09 3.67 14.65; F70 2.18 6.40 16.50; F71 4.23 6.39 14.54", "the path's end": "Ir49 0.01 6.25 12.54; Ir52 1.36 3.91 12.59; Ir53 2.72 6.26 12.59; Ir56 4.06 3.92 12.59; Ir57 5.40 6.27 12.54; Ir65 2.71 4.69 15.87; F66 2.72 3.14 16.88; F67 4.07 5.46 16.87; F68 1.34 3.85 14.70; F69 4.08 3.90 14.69; F70 1.37 5.47 16.86; F71 2.75 6.30 14.70"}, "notes_on_the_results": {"doubts": ["A lower electronic state turned up at intermediate 1 and the path's end, and was relaxed there. The path itself was followed in a higher one.", "Another proposed path, which might be lower, came to nothing in DFT. It reacted in another way first.", "The single point of saddle 1 has a force of 0.19 eV/Å, where the run that made its structure had 0.02. That run had no spin, and the single point has moments.", "The single point of saddle 2, whose energy is the one used, lies 0.26 eV below the run that made its structure, so the two are probably in different electronic states.", "The program warned of the electronic state or energy of the surface after the step (unconfirmed nonmagnetic state)."]}, "run_times": ["search for an adatom's site with the learned potential PET-MAD and D3(BJ), 2 runs (79 atoms): 886 to 1,050 s each on 16 vCPUs (AMD EPYC).", "r²SCAN+rVV10 relaxation, with the learned potential PET-MAD choosing the steps, 18 runs (72 to 79 atoms): 128 to 2,603 s each on 16 vCPUs (AMD EPYC, AMD EPYC 9755, Intel Xeon, Intel Xeon 6975P-C, Intel Xeon Platinum 8488C).", "r²SCAN+rVV10 single point, with a search for lower electronic states, 23 runs (72 to 79 atoms): 1,065 to 4,900 s each on 16 vCPUs (AMD EPYC, AMD EPYC 9755, Intel Xeon, Intel Xeon 6975P-C, Intel Xeon Platinum 8488C).", "r²SCAN+rVV10 relaxations of a molecule in the DFT code, from several shapes and spins (7 atoms): 406 s on 8 vCPUs (AMD EPYC).", "starts for a second search with the learned potential PET-MAD and D3(BJ), 2 runs (79 atoms): 290 to 441 s each on 8 vCPUs (AMD EPYC).", "searches for saddles and their ends with a learned potential, and not DFT, 7 runs (79 atoms): 2 to 126 s each on one shared H100.", "single points on a second search's paths with the learned potential PET-MAD and D3(BJ) (79 atoms): 52 s on 4 vCPUs (Intel Xeon).", "search for the step's paths with the learned potential PET-MAD and D3(BJ), 2 runs (79 atoms): 1,432 to 3,315 s each on 16 vCPUs (AMD EPYC).", "r²SCAN+rVV10 search for saddles and their ends in the DFT code, with the learned potential PET-MAD choosing the steps (79 atoms): 17,950 s on 16 vCPUs (AMD EPYC).", "a run of the DFT code that needed more memory (79 atoms): 1,825 s on 16 vCPUs (AMD EPYC).", "r²SCAN+rVV10 search for saddles and their ends in the DFT code, with the learned potential PET-MAD choosing the steps (79 atoms): 54,475 s on 32 vCPUs (Intel Xeon).", "relaxations with the learned potential PET-MAD and D3(BJ) (72 atoms): 326 s on 8 vCPUs (AMD EPYC).", "r²SCAN+rVV10 relaxation of a molecule in the DFT code, with the learned potential PET-MAD choosing the steps (7 atoms): 79 s on 8 vCPUs (Intel Xeon).", "r²SCAN+rVV10 single point of a molecule in the DFT code, with a search for lower electronic states (7 atoms): 55 s on 8 vCPUs (Intel Xeon).", "r²SCAN+rVV10 relaxation of a molecule in the DFT code, with the learned potential PET-MAD choosing the steps (7 atoms): 68 s on 16 vCPUs (Intel Xeon).", "r²SCAN+rVV10 single point of a molecule in the DFT code, with a search for lower electronic states (7 atoms): 40 s on 16 vCPUs (AMD EPYC).", "rev-vdW-DF2 single point of a molecule in the DFT code, with a search for lower electronic states (7 atoms): 63 s on 8 vCPUs (AMD EPYC).", "RPBE single point of a molecule in the DFT code, with a search for lower electronic states (7 atoms): 18 s on 8 vCPUs (AMD EPYC).", "rev-vdW-DF2 single point, with a search for lower electronic states, 2 runs (79 atoms): 788 to 1,032 s each on 16 vCPUs (AMD EPYC 9755, Intel Xeon).", "RPBE single point, with a search for lower electronic states, 2 runs (79 atoms): 385 to 758 s each on 16 vCPUs (AMD EPYC, AMD EPYC 9755).", "rev-vdW-DF2 single points on 4 structures in the DFT code, with a search for lower electronic states (79 atoms): 3,588 s on 16 vCPUs (AMD EPYC 9755).", "RPBE single points on 4 structures in the DFT code, with a search for lower electronic states (79 atoms): 3,682 s on 16 vCPUs (AMD EPYC 9755).", "r²SCAN+rVV10 force constants by finite differences in the DFT code, 5 runs (72 to 79 atoms): 456 to 4,556 s each on 16 vCPUs (AMD EPYC, AMD EPYC 9755, Intel Xeon).", "r²SCAN+rVV10 force constants by finite differences in the DFT code (7 atoms): 415 s on 8 vCPUs (AMD EPYC).", "search for paths from an adatom's other sides with the learned potential PET-MAD and D3(BJ) (79 atoms): 1,052 s on 16 vCPUs (Intel Xeon).", "relaxations with a learned potential, and not DFT (79 atoms): 1 s on one shared H100.", "r²SCAN+rVV10 rough relaxation of a proposed saddle across its mode in the DFT code, with the learned potential PET-MAD choosing the steps (79 atoms): 639 s on 16 vCPUs (Intel Xeon)."]}